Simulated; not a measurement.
{"formula": "CoSi", "space_group": "P2_13", "property": "dilute substitutional solute", "of": {"solute": "Fe"}, "method": {"name": "r²SCAN supercell, relaxed in a fixed cell and corrected for its strain", "program": "dft", "known_error": "In pure non-magnetic metals, plain r²SCAN missed 22 measured heats of solution by 0.13 eV on average and up to 0.5, 32 changes of volume by 0.6 Å³ and up to 3.8, with transition metals' the worst, and 18 bindings with a vacancy by 0.07 eV and up to 0.2, and all three heats at saturation were 0.3 to 0.7 eV too high; no compound was checked."}, "notes": ["One atom of Fe took the place of one of Co or Si in a supercell of 72 atoms that repeats every 9.8 Å, and the atoms were relaxed in the fixed cell. Each of two unlike sites was calculated.", "No site between the atoms was calculated. Each relaxation kept its starting symmetry, so a lower form with less would have been missed. Zero-point motion and the entropy of vibrations are left out."], "caution": "The crystal's structure or ground state is in some doubt; see the notes after the results.", "structure": {"cell": {"a": 4.383}, "sites": [["Co", "4a", 0.1043, 0.1043, 0.1043], ["Si", "4a", 0.4064, 0.4064, 0.4064]], "relaxed_in": "r²SCAN", "starting_structure": "a measured one from the Crystallography Open Database"}, "values": {"replaces": "Co", "heat_of_solution_from_its_element_eV": -0.27, "chemical_potential_of_the_replaced_atom_for_that_heat_from_its_element_eV": -0.71, "heat_of_solution_at_saturation_eV": 0.11, "change_of_volume_Å3_per_solute_atom": 1.2, "solute_moment_μB": 1.0}, "ground_state": {"method": "r²SCAN", "program": "dft", "energy_above_hull_meV_per_atom": 0, "magnetic_order": "none"}, "notes_on_the_results": {"notes": ["Its heat of solution on Co is −0.27 eV, counted from ferromagnetic bcc Fe (space group Im-3m), so dissolving it gives off heat. That is for the growth of the host that favours the solute most, with a chemical potential, counted from the element at 0 K, of −0.71 eV for Co, in equilibrium with solid CoSi₂ from the Materials Project. It would be 0.55 eV on Si, in the growth that favours each. At saturation the heat on Co is 0.11 eV, with chemical potentials, counted from the elements at 0 K, of −0.38 eV for Fe and −0.71 eV for Co, in equilibrium with solid FeCoSi₂ from the Materials Project. The higher that is, the less dissolves. r²SCAN puts the magnetic metal Fe too low in energy beside many of its compounds, so a heat that is counted from it may be some tenths of an eV too high, above all where the solute loses its moment.", "Relaxing moves the nearest atoms: 7 Si by 0.01 Å outwards on average; 6 Co by under 0.01 Å on average. By the cell's stress and the host's bulk modulus, each atom of Fe would swell the crystal by 1.2 Å³, or 11% of a mean atom's volume. The Fe has a moment of 0.99 μB. A real solute's may fluctuate or be screened, which this calculation can't show, and its size and heat depend on it.", "The whole cell has a net moment of 1.7 μB.", "The remaining notes are on the crystal's structure and ground state.", "Learned potentials relaxed some other structures of this formula and put them higher, and DFT didn't calculate them, so one may still be lower."]}, "run_times": {"this_property": ["Choice of a supercell: 2 s on 16 vCPUs (AMD EPYC).", "r²SCAN single point, 3 runs (8 atoms, 1,944 k-points): 4 s each on one H100 GPU, summing to 11 s.", "r²SCAN single point, 2 runs (72 atoms, 3×3×3 k-mesh, spin-polarised): 2.4 to 2.8 min each on 16 vCPUs (AMD EPYC).", "r²SCAN single point, 2 runs (72 atoms, 6×6×6 k-mesh, spin-polarised): 8.4 to 11 min each on 32 vCPUs (AMD EPYC).", "r²SCAN relaxation in a fixed cell, 6 runs (72 atoms, 3×3×3 k-mesh): from 56 s (4 steps) to 6.0 min (spin-polarised, 6 steps) on 16 vCPUs, summing to 16 min.", "Together these used 16 vCPU-hours and 11 s of an H100.", "Its runs, timed or not, include those on the perfect crystal, but not any shared ones behind its elements' energies and its competing phases."]}}